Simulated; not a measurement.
{"formula": "LaC2", "space_group": "I4/mmm", "property": "relaxed structure and ground state", "method": {"name": "r²SCAN", "program": "ABINIT 10.8.3", "in_general": "The crystal is relaxed with density functional theory in ABINIT, a plane-wave PAW code, using r²SCAN, a meta-GGA functional, with spin. DFT starts from a learned potential's guess (PET-MAD or PET-OMat) where that lies near the starting structure, and from the starting structure too where the guess goes far. A few collinear magnetic orders are tried wherever a moment survives, and the relaxation keeps the starting symmetry unless such an order lowers it. All this is at 0 K, for perfectly ordered crystals, without zero-point energy, spin–orbit coupling, a Hubbard U or long-range dispersion forces. ABINIT's PAW files are the JTH set, which was made with PBE."}, "values": {"volume_Å3_per_atom": 17.28, "density_g_per_cm3": 5.22, "formation_energy_eV_per_atom": -0.298, "band_gap_eV": 0.0, "magnetic_order": "none"}, "structure": {"cell": {"a": 3.967, "c": 6.589}, "sites": [["La", "2a", 0, 0, 0], ["C", "4e", 0, 0, 0.4022]], "relaxed_in": "r²SCAN", "starting_structure": "a measured one from the Crystallography Open Database", "before_relaxation": {"space_group": "I4/mmm", "cell": {"a": 3.934, "c": 6.572}, "sites": [["La", "2a", 0, 0, 0], ["C", "4e", 0, 0, 0.403]]}}, "measured": ["Measured at an unlisted temperature: a = 3.934 Å and c = 6.572 Å (Atoji et al., Journal of the American Chemical Society 80, 1804, 1958; COD 4124622). The relaxed volume is 1.9% larger. In the measured cell, the relaxed fractional coordinates put every atom within 0.01 Å of its measured place."], "notes_on_the_results": {"notes": ["Relaxed LaC₂: space group I4/mmm, 3 atoms in the primitive cell, 17.28 Å³ per atom, 5.22 g/cm³", "Neighbours: La has 10 C (2 at 2.65 and 8 at 2.88 Å) and 4 La at 3.97 Å. C has 1 C at 1.29 Å and 5 La (1 at 2.65 and 4 at 2.88 Å).", "Formation energy: −0.298 eV per atom, from double hcp La (space group P6_3/mmc) and graphite (space group P6_3/mmc).", "Magnetism: no moments. No lower state came from starting with parallel spins.", "Band gap (r²SCAN): none, so it is a metal. The density of states at the Fermi level, averaged over about 0.1 eV, is 0.32 per eV per atom."]}, "run_times": {"this_calculation": ["ABINIT, r²SCAN single point, 3 runs (3 atoms, light settings): from 28 s (432 k-points) to 52 s (5×5×5 k-mesh, spin-polarised) on 16 vCPUs (AMD EPYC), summing to 2.2 min.", "The learned potential PET-OMat, finite-difference Hessian to precondition DFT's relaxation, 2 runs (3 atoms): 8 to 11 s each on 4 vCPUs (Intel Xeon).", "ABINIT, r²SCAN relaxation, 2 runs (3 atoms, 2 steps): 53 s (432 k-points) and 2.6 min (2,048 k-points) on 16 vCPUs (AMD EPYC).", "ABINIT, r²SCAN single point with band energies (3 atoms, 800 k-points, bands at 194 k-points): 58 s on 16 vCPUs (AMD EPYC).", "Together these used 1.8 vCPU-hours."]}}